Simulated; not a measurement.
{"fragment": "CH3CH2I", "formula": "C2H5I", "covered_by": "PF3*, 3 in the cell, or 3.0 a nm²", "face": "Rh(111)", "about": "Part of a network of reactions for the thermal atomic layer deposition of Rh on itself. The slab was cut from the crystal at rev-vdW-DF2's lattice (a = 3.811 Å), and is 6.6 Å thick, with its lowest 50% of atoms held. In rev-vdW-DF2's tests of this slab with Cl, CO and an adatom, a finer k-mesh than the energies' moved an energy of adsorption by up to 0.01 eV (0.6%), a wider cell (where the site was the same) by 0.04 eV (2.1%), and more held layers by 0.06 eV (3.0%), where the percentages are of those energies' mean size. The clean slab has no moment in rev-vdW-DF2, but r²SCAN+rVV10 has a magnetic state that is 3 meV an atom lower, which isn't used.", "method": "Plane-wave PAW DFT in our DFT code. rev-vdW-DF2 made the structures and vibrations, from starts that learned potentials proposed, and r²SCAN+rVV10, optB88-vdW and RPBE are single points on those structures. optB88-vdW is close kin to rev-vdW-DF2, so their agreement shows little. RPBE has no dispersion, so it binds large fragments too weakly, to the slab and to each other. A star marks what is adsorbed. Energies are electronic, with no zero-point energy unless they say so. PET-MAD ran with D3 dispersion. The slab is Rh64, with its lowest 32 atoms held, in a cell of 1.01 nm² by 25 Å, with a dipole correction. Its k-mesh is 2×2 shifted for structures and 3×3 shifted for energies, which are extrapolated from a Gaussian smearing of 0.2 eV. Each energy had a search for lower electronic states. rev-vdW-DF2's also tested for a magnet, and the other methods have spin only where it found one. In a bond or a structure the slab's atoms are marked (s) and the layer's (l), and z is from the slab's highest atom under the layer alone. Atoms count as bonded within 1.22 times the sum of their covalent radii plus 0.1 Å, and hollows of different stacking aren't told apart. Wavenumbers are with the slab held still, so by the reduced mass the stretch of a bond to one of its atoms is too low, by up to about half where that atom is much the lighter. The layer is held still too, so the stretch of a heavy atom's bond to one of its light atoms can be several times too low. The layer's copies are spectators, and whatever the equation names is added to them. Every structure has that same count, which stay whole on the slab but are arranged anew, and its energy is taken against the layer alone, as its own search arranged it, which needn't be the lowest way. What is added can squeeze the spectators into the rest of a small cell, which can cost more than on a wide face at this coverage. Only a metal atom that is added, bare or in a complex, may bond to spectators, and not if one of its ligands is their like. Any other bond to one counts as another species, and so as another step. Whether such a layer would form, or last at a process's temperature, isn't tested here.", "the_layer_alone_in_rev-vdW-DF2": {"copies_by_their_bonds": {"P to 1 Rh": 3}}, "known_errors": ["Against 9 binding energies of H, O and small molecules on Ru, Rh and Ir, derived from measurements, the mean absolute error was 0.33 eV (29% of the mean size) in rev-vdW-DF2, 0.49 (43%) in r²SCAN+rVV10, 0.33 (29%) in optB88-vdW and 0.29 (25%) in RPBE. In rev-vdW-DF2, all of them were too strong. RPBE's error is mostly that of NH₃ and two alkanes, which it binds too weakly or not at all. In rev-vdW-DF2, 7 differences between them of over 0.2 eV (0.61 on average) were 25% off, and 100% had the right sign. So rev-vdW-DF2 missed our pass mark (0.2 eV and 25%, with differences under 50% off and 85% right in sign). Trends between faces are barely tested. No measured case had a halogen, a precursor or a large ligand, or was on Mo or a compound.", "That check is of clean faces. Among spectators only two values were checked, water's binding among O on Ru and CO's barrier to burning among O on Rh (with 0.44 of a layer, against the measured 0.5), and the mean absolute error was 0.18 eV (20% of the mean size) in rev-vdW-DF2, 0.33 (37%) in r²SCAN+rVV10, 0.18 (21%) in optB88-vdW and 0.27 (30%) in RPBE. These are too few for a pass.", "A lower arrangement may exist. A fragment that is no step's reactant has seldom had such a start.", "Of 161 random states and tops on covered faces, a search twice as long from another seed found one lower by over 0.1 eV for 29 (18%), by 1.12 eV at most, and only a higher one for 25. It found one for 1 of the 2 that had none.", "In 14 random cases with no spin in the narrower cells, VASP's r²SCAN+rVV10 gave the saddles' heights over their two ends within 0.008 eV of this program's on average (1.0% of their mean size), and 0.04 eV at worst."], "search": "The learned potential PET-MAD relaxed 72 starts, and then 32 changes to the lowest. Another learned potential relaxed the lowest again. DFT relaxed 5 of the proposed structures.", "reaction": "CH3CH2I(g) → CH3CH2I*", "its_energy_eV": {"covered": {"rev-vdW-DF2": -1.43, "r²SCAN+rVV10": -1.65, "optB88-vdW": -1.47, "RPBE": -0.17, "range": "1.48 eV, 125% of their mean size (0.22 eV without RPBE)", "signs": "agree"}, "clean": {"rev-vdW-DF2": -1.34, "r²SCAN+rVV10": -1.57, "optB88-vdW": -1.32, "RPBE": -0.32}}, "rise_from_the_clean_face_eV": {"rev-vdW-DF2": -0.09, "r²SCAN+rVV10": -0.09, "optB88-vdW": -0.15, "RPBE": 0.15, "range": "0.30 eV, 250% of their mean size (0.06 eV without RPBE)", "signs": "differ, but only by RPBE's"}, "in_rev-vdW-DF2": {"bonded": "I to 3 Rh", "bonded_on_the_clean_face": "I to 3 Rh", "bonds_to_the_slab_Å": {"I8–Rh(s)": [2.64, 2.69, 3.05]}, "own_bonds_Å": {"C1–H2": 1.1, "C1–H3": 1.1, "C1–H4": 1.1, "C1–C5": 1.5, "C5–H6": 1.1, "C5–H7": 1.1, "C5–I8": 2.26}, "bader_charge_e": 0.33, "bader_charges_e": {"C1": 0.03, "H2": 0.04, "H3": 0.01, "H4": 0.03, "C5": -0.13, "H6": 0.06, "H7": 0.05, "I8": 0.25}, "work_function_eV": {"the_layer_alone": 5.61, "with_it": 4.79}, "wavenumbers_cm-1": "38 45 60 67 109 121 225 266 393 714 904 921 1030 1129 1191 1357 1392 1425 1435 2930 2935 2989 3011 3046", "to_the_nearest_spectators_Å": ["H7–P(l) 3.13", "I8–F(l) 3.46", "I8–P(l) 4.24"], "structure_Å": "C1 0.00 0.00 3.80; H2 0.17 0.97 4.30; H3 0.14 -0.79 4.55; H4 0.77 -0.11 3.02; C5 -1.38 0.00 3.21; H6 -2.21 0.03 3.93; H7 -1.53 0.72 2.40; I8 -1.74 -1.96 2.13; Rh(s) -3.16 -1.56 -0.12; Rh(s) -1.80 -3.93 -0.19; Rh(s) -0.42 -1.56 -0.13; P(l) -3.29 3.30 2.13; F(l) -2.15 -5.29 2.93; P(l) -5.97 -1.64 2.13"}, "run_times": ["a search for a fragment's layers with the learned potential PET-MAD (96 atoms): 1,648 s on 16 vCPUs (AMD EPYC).", "anneals by molecular dynamics, and relaxations with a learned potential, and not DFT (76 atoms): 96 s on one shared H100.", "relaxations with a learned potential, and not DFT, 2 runs (76 to 84 atoms): 1 to 3 s each on one shared H100.", "rev-vdW-DF2 relaxation of a slab in our DFT code, 9 runs (76 to 84 atoms): 60 to 735 s each on 16 vCPUs (AMD EPYC, Intel Xeon).", "rev-vdW-DF2 single point on a slab in our DFT code, with a search for lower electronic states, 4 runs (76 to 84 atoms): 34 to 1,105 s each on 16 vCPUs (AMD EPYC, Intel Xeon).", "a search for a fragment's poses with the learned potential PET-MAD (72 atoms): 374 s on 16 vCPUs (AMD EPYC).", "a search for a fragment's poses among spectators with the learned potential PET-MAD (84 atoms): 342 s on 16 vCPUs (Intel Xeon).", "r²SCAN+rVV10 single point on a slab in our DFT code, with a search for lower electronic states, 2 runs (76 to 84 atoms): 167 to 227 s each on 16 vCPUs (AMD EPYC).", "optB88-vdW single point on a slab in our DFT code, with a search for lower electronic states, 2 runs (76 to 84 atoms): 82 to 102 s each on 16 vCPUs (AMD EPYC).", "RPBE single point on a slab in our DFT code, with a search for lower electronic states, 2 runs (76 to 84 atoms): 60 to 61 s each on 16 vCPUs (AMD EPYC).", "rev-vdW-DF2 force constants of an adsorbate by finite differences in our DFT code, 2 runs (84 atoms): 627 to 1,234 s each on 16 vCPUs (Intel Xeon)."]}